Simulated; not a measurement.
{"property": "hyperfine couplings of a paramagnetic defect, as ESR and ENDOR would see them", "host": "β-Ga₂O₃", "formula": "Ga2O3", "defect": "N on a site of O", "symbol": "N_O", "charge": 2, "spin_S": "1/2", "lies_on": "site 1 of O's 3 kinds (3 Ga at a mean 1.91 Å in the crystal)", "method": "Every coupling is calculated by DFT, and not measured, in the plane-wave PAW program VASP 6.6.1 (a patched build), with the tensors as in Szász, Hornos, Marsman and Gali (Phys. Rev. B 88, 075202). Each is under its method's name: the screened hybrid HSE06; DD-PBE0, an unscreened hybrid with a share of 1/ε∞ = 0.265 of exact exchange (with ε∞ from r²SCAN in our DFT code); the meta-GGA r²SCAN; or the GGA PBEsol. With less exact exchange a trapped carrier tends to spread further. The cell has 170 sites, on r²SCAN's lattice from our DFT code, with the Γ point alone, a cutoff of 405 eV and the PAW files Ga_d_GW, N and O. The starting structure and the spin came from an earlier search over sites, shapes and spins, in r²SCAN and HSE06 in our DFT code. HSE06 relaxed it at that spin, aiming at forces under 0.05 eV/Å. Each method was then made self-consistent at that one structure and spin, from HSE06's orbitals. The contact term includes VASP's perturbative term for the core's polarisation at N and O, which VASP finds with a GGA's potential in every method. It leaves out the frozen core's polarisation at Ga. The calculation is scalar-relativistic, with no spin–orbit coupling, and so has no g shift and no orbital term. It has no vibrations either. Nuclear spins, moments and abundances are from EasySpin's table, after Stone (IAEA INDC(NDS)-0658 and 0650).", "lab_check": "For nuclei other than transition-metal guests' own, the method passed its check against 73 measured couplings of 45 centres: HSE06's median error in a coupling's size was 7%, with 65 within 30%. DD-PBE0's was 7%, r²SCAN's 10% and PBEsol's 19%. HSE06's median error in 16 measured quadrupole couplings' sizes was 8%, and 58 of 71 centres had the point group of their source's model. Signs weren't checked, and many of the measured values were read from abstracts or from others' tables. Another 8 measured centres have no finished calculation.", "known_error": "In tests in HSE06 on a few centres, the largest coupling of the atom with the most spin changed by up to 7% in a cell twice as large (5 centres, in SiC, AlN, Si₃N₄ and HfO₂), by up to 3% with a higher cutoff and finer grids (9 centres), and by under 1% when relaxed further (10). In the first two of those tests, weaker couplings changed by up to 11% and 6%. All of those were at the Γ point. For five more centres in smaller cells of InGaZnO₄, In₂O₃ and ZnO, three of them at a mean-value point, the higher cutoff and finer grids changed none by over 4%. In narrower gaps the spin reaches further, and the errors are larger: for Se⁺ in Si, in PBEsol, 512 sites on a mesh changed the nearest Si's coupling by about 20%, and a weaker one by over a factor of two. Each PAW file was tested on a few small radicals or free ions, against all-electron X2C in PySCF in the same functional, with the coupling's operator by our own code. Each isotope below has VASP's error in a for the worst test with s-like spin, and for the worst with pure p or d spin, whose a comes from polarisation alone, where there was such a test. Those errors are percentages of the all-electron HSE06 value, and a positive one lies on the side away from zero. With p or d spin, much of r²SCAN's and PBEsol's difference from HSE06 in a is this error in the core's treatment, so b and the atoms' spins compare the functionals more fairly. The field gradients weren't tested in that way. Quadrupole couplings of B, Zn, Ga, Ge and In may be somewhat off. Searching 61 defects again, with three times the random moves, found a lower state at 7 of their 183 stable charges (4%).", "definitions": "Couplings are for H = S·A·I, with the state's whole spin S, and include the sign of the isotope's magnetic moment. The isotropic part a is the contact term. The axial part b is half of the dipolar principal value of largest size, so an axial tensor has a + 2b along its axis and a − b across it. At g = 2, 28.0 MHz splits a line by 1 mT. Vzz is the electric field gradient's principal value of largest size, and η is |Vxx − Vyy|/|Vzz|. In the methods other than HSE06, b and Vzz are from the principal values whose axes lie nearest to HSE06's. An atom's spin is the net spin, in electrons, of all the space that is nearer to it than to any other atom, so a vacancy's is shared among its neighbours. The parts by angular momentum are those within its PAW sphere, which misses much of a diffuse orbital and can take in some of a neighbour's. Places are in Å from the defect's middle. They and the axes are in the Cartesian frame of the primitive cell below. A small v is a vacancy.", "structure_in_HSE06": {"in_words": "One N lies 0.86 Å from a 3-fold site of O, with 1 O at 1.35 Å and 2 Ga at 1.95 to 2.10 Å. Of the host's other atoms, these have drawn apart: Ga–O from 1.94 to 3.11 Å.", "atoms_as_element_x_y_z_spin": ["N 0.00 0.00 0.00 0.69", "O 1.24 -0.41 -0.34 0.24", "Ga -1.01 0.51 -1.59 0.00", "Ga -0.86 -1.07 1.59 0.00", "O -0.53 -2.57 0.39 0.02"]}, "spin_on_all_atoms_by_element": {"HSE06": {"Ga": 0.01, "N": 0.69, "O": 0.3}, "DD-PBE0": {"Ga": 0.01, "N": 0.69, "O": 0.3}, "r²SCAN": {"Ga": 0.0, "N": 0.68, "O": 0.31}, "PBEsol": {"Ga": 0.02, "N": 0.62, "O": 0.36}}, "isotopes": {"¹⁴N": {"I": "1", "γ/2π_MHz/T": 3.078, "Q_barn": 0.02044, "natural_abundance_percent": 99.632, "tests_on_radicals": {"with s-like spin": {"all_electron_a_in_HSE06_MHz": 127, "VASP's_error_percent": {"HSE06": 2, "r²SCAN": 13, "PBEsol": 5}}, "with pure p spin": {"all_electron_a_in_HSE06_MHz": 26.2, "VASP's_error_percent": {"HSE06": 6, "r²SCAN": 67, "PBEsol": 22}}, "VASP's_error_in_b_in_HSE06_percent": 3}}, "¹⁷O": {"I": "5/2", "γ/2π_MHz/T": -5.774, "Q_barn": -0.0256, "natural_abundance_percent": 0.038, "tests_on_radicals": {"with s-like spin": {"all_electron_a_in_HSE06_MHz": -275, "VASP's_error_percent": {"HSE06": 3, "r²SCAN": 15, "PBEsol": 6}}, "with pure p spin": {"all_electron_a_in_HSE06_MHz": -58.8, "VASP's_error_percent": {"HSE06": 5, "r²SCAN": 69, "PBEsol": 19}}, "VASP's_error_in_b_in_HSE06_percent": 2}}, "⁶⁹Ga": {"I": "3/2", "γ/2π_MHz/T": 10.248, "Q_barn": 0.171, "natural_abundance_percent": 60.108, "tests_on_radicals": {"with s-like spin": {"all_electron_a_in_HSE06_MHz": 1783, "VASP's_error_percent": {"HSE06": -1, "r²SCAN": -3, "PBEsol": 0}}, "with pure p spin": {"all_electron_a_in_HSE06_MHz": -310, "VASP's_error_percent": {"HSE06": 22, "r²SCAN": 31, "PBEsol": 5}}, "VASP's_error_in_b_in_HSE06_percent": -2}}}, "about_the_shells": "No symmetry was imposed on the runs. The approximate point group has those of the crystal's operations that keep the nearby atoms within 0.07 Å (0.2 Å in a flexible network, if its bonds match), and the main spins and their couplings within 15%, in HSE06 or on a mesh if one was run. Spins and tensors are averaged over it, since the supercell and its k-point often have less symmetry than the defect. Where they split like nuclei by more than that, the group found is too low. A shell is the nuclei of one element that lie about as far from the defect's middle and whose principal values match within about 5% of the largest, by symmetry or by chance. Its values are their mean, and its place, neighbours and axis are those of one of them. Only the defect's own atoms, those with the most spin and the most strongly coupled are given, and none that lies nearly as close to the defect's image in the next cell. The values are for one frozen structure, whose spin can be gathered on fewer atoms than ESR finds. A real centre that hops or tunnels between like distortions shows their average, and one on another of the host's sites may differ.", "approximate_point_group": "C1", "shells": [{"nucleus": "¹⁴N", "count": 1, "role": "the defect's own and the one with the most spin in HSE06", "place_Å": "0.00 0.00 0.00", "neighbours": "1 O at 1.35 Å and 2 Ga at 1.95 to 2.10 Å", "spin_on_each_atom": {"HSE06": 0.691, "DD-PBE0": 0.695, "r²SCAN": 0.683, "PBEsol": 0.625}, "spin_in_its_sphere_in_HSE06": {"s": 0.02, "p": 0.463}, "isotropic_a_MHz": {"HSE06": 33.4, "DD-PBE0": 34.0, "r²SCAN": 54.7, "PBEsol": 21.1}, "core's_part_of_a_in_HSE06_MHz": -36.3, "axial_b_MHz": {"HSE06": 36.3, "DD-PBE0": 36.5, "r²SCAN": 36.6, "PBEsol": 32.2}, "principal_values_in_HSE06_MHz": [106, -4.1, -1.54], "axis_of_b_in_HSE06": "0.35 0.88 0.33", "quadrupole_coupling_eQVzz/h_MHz": {"HSE06": -5.15, "DD-PBE0": -5.18, "r²SCAN": -5.14, "PBEsol": -4.61}, "η_in_HSE06": 0.83}, {"nucleus": "¹⁷O", "count": 1, "place_Å": "1.24 -0.41 -0.34", "from_the_nearest_atom_with_the_most_spin_Å": 1.35, "neighbours": "1 N at 1.35 Å and 1 Ga at 1.96 Å", "spin_on_each_atom": {"HSE06": 0.239, "DD-PBE0": 0.238, "r²SCAN": 0.238, "PBEsol": 0.259}, "spin_in_its_sphere_in_HSE06": {"s": 0.005, "p": 0.193}, "isotropic_a_MHz": {"HSE06": -28.9, "DD-PBE0": -29.5, "r²SCAN": -41.8, "PBEsol": -14.0}, "core's_part_of_a_in_HSE06_MHz": 35.5, "axial_b_MHz": {"HSE06": -43.6, "DD-PBE0": -43.5, "r²SCAN": -42.5, "PBEsol": -44.2}, "principal_values_in_HSE06_MHz": [-116, 16.2, 13.2], "axis_of_b_in_HSE06": "0.34 0.88 0.33", "quadrupole_coupling_eQVzz/h_MHz": {"HSE06": -11.2, "DD-PBE0": -11.2, "r²SCAN": -11.2, "PBEsol": -10.3}, "η_in_HSE06": 0.19}, {"nucleus": "⁶⁹Ga", "count": 1, "place_Å": "-1.01 0.51 -1.59", "from_the_nearest_atom_with_the_most_spin_Å": 1.95, "neighbours": "3 O at 1.81 to 1.84 Å and 1 N at 1.95 Å", "spin_on_each_atom": {"HSE06": 0.0, "DD-PBE0": 0.0, "r²SCAN": -0.002, "PBEsol": 0.003}, "spin_in_its_sphere_in_HSE06": {"s": -0.005, "p": -0.006, "d": 0.007}, "isotropic_a_MHz": {"HSE06": -86.3, "DD-PBE0": -86.9, "r²SCAN": -95.2, "PBEsol": -75.3}, "axial_b_MHz": {"HSE06": 3.23, "DD-PBE0": 3.25, "r²SCAN": 3.31, "PBEsol": 3.26}, "principal_values_in_HSE06_MHz": [-91.8, -87.4, -79.9], "axis_of_b_in_HSE06": "-0.23 0.93 -0.28", "quadrupole_coupling_eQVzz/h_MHz": {"HSE06": 19.9, "DD-PBE0": 20.0, "r²SCAN": 18.8, "PBEsol": 18.4}, "η_in_HSE06": 0.85}, {"nucleus": "⁶⁹Ga", "count": 1, "place_Å": "-0.86 -1.07 1.59", "from_the_nearest_atom_with_the_most_spin_Å": 2.1, "neighbours": "5 O at 1.92 to 2.09 Å and 1 N at 2.10 Å", "spin_on_each_atom": {"HSE06": -0.001, "DD-PBE0": -0.001, "r²SCAN": -0.002, "PBEsol": 0.001}, "spin_in_its_sphere_in_HSE06": {"s": -0.003, "p": -0.003, "d": 0.003}, "isotropic_a_MHz": {"HSE06": -54.8, "DD-PBE0": -55.1, "r²SCAN": -63.0, "PBEsol": -46.9}, "axial_b_MHz": {"HSE06": 1.9, "DD-PBE0": 1.89, "r²SCAN": 1.59, "PBEsol": 2.06}, "principal_values_in_HSE06_MHz": [-57.2, -56.3, -51.0], "axis_of_b_in_HSE06": "-0.18 -0.17 0.97", "quadrupole_coupling_eQVzz/h_MHz": {"HSE06": -6.91, "DD-PBE0": -6.96, "r²SCAN": -6.79, "PBEsol": -6.64}, "η_in_HSE06": 0.58}, {"nucleus": "⁶⁹Ga", "count": 1, "place_Å": "2.37 -0.91 1.19", "from_the_nearest_atom_with_the_most_spin_Å": 2.8, "neighbours": "4 O at 1.79 to 1.96 Å", "spin_on_each_atom": {"HSE06": 0.0, "DD-PBE0": 0.0, "r²SCAN": 0.0, "PBEsol": 0.001}, "spin_in_its_sphere_in_HSE06": {"s": -0.001, "p": -0.002, "d": 0.001}, "isotropic_a_MHz": {"HSE06": -14.1, "DD-PBE0": -14.0, "r²SCAN": -16.3, "PBEsol": -13.2}, "axial_b_MHz": {"HSE06": 1.01, "DD-PBE0": 1.0, "r²SCAN": 1.09, "PBEsol": 1.21}, "principal_values_in_HSE06_MHz": [-15.9, -14.3, -12.1], "axis_of_b_in_HSE06": "-0.52 0.79 -0.34", "quadrupole_coupling_eQVzz/h_MHz": {"HSE06": 46.0, "DD-PBE0": 46.2, "r²SCAN": 44.0, "PBEsol": 43.3}, "η_in_HSE06": 0.18}, {"nucleus": "¹⁷O", "count": 1, "place_Å": "-0.53 -2.57 0.39", "from_the_nearest_atom_with_the_most_spin_Å": 2.65, "neighbours": "3 Ga at 1.83 to 1.95 Å", "spin_on_each_atom": {"HSE06": 0.021, "DD-PBE0": 0.021, "r²SCAN": 0.024, "PBEsol": 0.028}, "spin_in_its_sphere_in_HSE06": {"s": 0.001, "p": 0.018}, "isotropic_a_MHz": {"HSE06": -5.61, "DD-PBE0": -5.64, "r²SCAN": -6.34, "PBEsol": -4.73}, "core's_part_of_a_in_HSE06_MHz": 2.93, "axial_b_MHz": {"HSE06": -3.91, "DD-PBE0": -3.87, "r²SCAN": -4.42, "PBEsol": -4.62}, "principal_values_in_HSE06_MHz": [-13.4, -1.81, -1.58], "axis_of_b_in_HSE06": "-0.19 0.98 -0.03", "quadrupole_coupling_eQVzz/h_MHz": {"HSE06": 5.02, "DD-PBE0": 5.01, "r²SCAN": 4.88, "PBEsol": 4.97}, "η_in_HSE06": 0.63}, {"nucleus": "¹⁷O", "count": 1, "place_Å": "-2.01 -1.00 -1.73", "from_the_nearest_atom_with_the_most_spin_Å": 2.84, "neighbours": "3 Ga at 1.82 to 1.94 Å", "spin_on_each_atom": {"HSE06": 0.018, "DD-PBE0": 0.017, "r²SCAN": 0.02, "PBEsol": 0.023}, "spin_in_its_sphere_in_HSE06": {"s": 0.001, "p": 0.015}, "isotropic_a_MHz": {"HSE06": -6.2, "DD-PBE0": -6.23, "r²SCAN": -6.83, "PBEsol": -5.72}, "core's_part_of_a_in_HSE06_MHz": 2.49, "axial_b_MHz": {"HSE06": -3.38, "DD-PBE0": -3.34, "r²SCAN": -3.86, "PBEsol": -4.07}, "principal_values_in_HSE06_MHz": [-13.0, -2.85, -2.79], "axis_of_b_in_HSE06": "0.66 0.39 0.64", "quadrupole_coupling_eQVzz/h_MHz": {"HSE06": 6.64, "DD-PBE0": 6.62, "r²SCAN": 6.48, "PBEsol": 6.53}, "η_in_HSE06": 0.06}, {"nucleus": "⁶⁹Ga", "count": 1, "place_Å": "-0.93 2.23 1.74", "from_the_nearest_atom_with_the_most_spin_Å": 2.98, "neighbours": "5 O at 1.90 to 2.00 Å", "spin_on_each_atom": {"HSE06": 0.006, "DD-PBE0": 0.006, "r²SCAN": 0.006, "PBEsol": 0.009}, "spin_in_its_sphere_in_HSE06": {"s": -0.001, "d": 0.001}, "isotropic_a_MHz": {"HSE06": -11.3, "DD-PBE0": -11.6, "r²SCAN": -10.8, "PBEsol": -2.75}, "axial_b_MHz": {"HSE06": 1.42, "DD-PBE0": 1.41, "r²SCAN": 1.44, "PBEsol": 1.85}, "principal_values_in_HSE06_MHz": [-12.8, -12.7, -8.45], "axis_of_b_in_HSE06": "-0.18 0.72 0.67", "quadrupole_coupling_eQVzz/h_MHz": {"HSE06": 29.0, "DD-PBE0": 29.2, "r²SCAN": 28.0, "PBEsol": 27.5}, "η_in_HSE06": 0.29}], "agreement_between_methods": {"about": "Each is against HSE06. The overlap is 1 − Σ|s − s′|/Σ(|s| + |s′|) over all atoms, and is 1 where their spins are the same. The counts and the mean are over the shells above that have a principal value of 5 MHz or more in HSE06, and the mean is of the changes' sizes, in the principal value whose axis lies nearest to that of HSE06's largest. DD-PBE0 has nearly HSE06's share of exact exchange in this host, so their agreement is little test.", "DD-PBE0": {"overlap_of_the_atoms'_spins": 1.0, "shells_with_the_same_sign_of_a": "8 of 8", "same_strongest_shell": true, "mean_change_in_the_largest_principal_value_percent": 1}, "r²SCAN": {"overlap_of_the_atoms'_spins": 0.99, "shells_with_the_same_sign_of_a": "8 of 8", "same_strongest_shell": false, "mean_change_in_the_largest_principal_value_percent": 12}, "PBEsol": {"overlap_of_the_atoms'_spins": 0.93, "shells_with_the_same_sign_of_a": "8 of 8", "same_strongest_shell": true, "mean_change_in_the_largest_principal_value_percent": 17}}, "host_crystal": {"space_group": "C2/m", "primitive_cell_Å": ["0.0000 3.0398 0.0000", "-1.3888 0.0000 5.6410", "6.1283 -1.5199 0.0022"], "supercell_matrix": [[-2, -2, -1], [-4, 1, 0], [1, -1, -2]], "nearest_image_Å": 12.6}, "run_times": ["a rough start in PBEsol or PBEsol+U, an HSE06 relaxation, and the couplings in HSE06 and then in the three other methods, in VASP (170 atoms): 12,837 s on 32 vCPUs (AMD EPYC)."]}